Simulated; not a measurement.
{"formula": "C4H3BrO4", "space_group": "P-1", "property": "effective masses", "method": {"name": "r²SCAN+rVV10 without spin–orbit coupling or phonons, as the bare bands' conductivity masses, averaged over each edge's carriers at 300 K", "program": "The DFT code and BoltzTraP2 26.3.1"}, "notes": ["A carrier's mass is the harmonic mean over directions.", "The distance to the next band is the least at one k-point, among the states within 0.1 eV of the edge.", "Values are capped at 50 mₑ. A heavier mass is only rough, and the interpolation's noise can make it far too light.", "Coordinates of k are in the reciprocal axes of the conventional cell.", "The remaining notes are on the crystal's structure and ground state.", "In a crystal of molecules, the gap in r²SCAN+rVV10 was typically 35 to 45% narrower than by G₀W₀ in our tests."], "caution": "Some of these results are doubtful; see the notes after them.", "values": {"electron_mass_mₑ": 7.5, "electron_masses_by_direction_mₑ": {"at 2° from [1−11]": 4.3, "at 17° from [1−1−1]": 8.8, "at 20° from [11−1]": 19}, "electron_density_of_states_mass_mₑ": 9.3, "effective_density_of_conduction_states_at_300_K_per_cm3": 7.2e+20, "conduction_bottom_at": "near k = (0.27, −0.36, 0.37)", "distance_to_the_next_conduction_band_eV": 0.01, "hole_mass_mₑ": 9.0, "hole_masses_by_direction_mₑ": {"at 9° from a": 3.5, "at 16° from the normal to the ac plane": 30, "at 4° from the normal to the ab plane": "over 50"}, "hole_density_of_states_mass_mₑ": 10, "effective_density_of_valence_states_at_300_K_per_cm3": 8.3e+20, "valence_top_at": "zone-boundary point k = (0, 0.5, 0)", "distance_to_the_next_valence_band_eV": 0.01}, "structure": {"cell": {"a": 7.686, "b": 8.119, "c": 10.082, "alpha": 69.68, "beta": 69.28, "gamma": 77.23}, "sites": [["C", "2i", 0.0066, 0.1631, 0.1383], ["C", "2i", 0.1154, 0.808, 0.9572], ["C", "2i", 0.1527, 0.2557, 0.0897], ["C", "2i", 0.2808, 0.2474, 0.1708], ["C", "2i", 0.3524, 0.7423, 0.2433], ["C", "2i", 0.3488, 0.675, 0.5074], ["C", "2i", 0.42, 0.7472, 0.3607], ["C", "2i", 0.4337, 0.6989, 0.6119], ["H", "2i", 0.1663, 0.654, 0.1359], ["H", "2i", 0.1776, 0.3509, 0.9802], ["H", "2i", 0.3491, 0.8777, 0.0454], ["H", "2i", 0.3776, 0.1811, 0.3856], ["H", "2i", 0.4879, 0.3592, 0.1515], ["H", "2i", 0.4644, 0.175, 0.6769], ["O", "2i", 0.0896, 0.6639, 0.0685], ["O", "2i", 0.2261, 0.9115, 0.9314], ["O", "2i", 0.2677, 0.1541, 0.2988], ["O", "2i", 0.2563, 0.6316, 0.2561], ["O", "2i", 0.41, 0.3559, 0.0912], ["O", "2i", 0.3848, 0.6249, 0.7461], ["O", "2i", 0.4086, 0.8717, 0.1213], ["O", "2i", 0.4363, 0.1953, 0.4569], ["Br", "2i", 0.0639, 0.0106, 0.6793], ["Br", "2i", 0.143, 0.5456, 0.598]], "relaxed_in": "r²SCAN+rVV10", "starting_structure": "a measured one from the Crystallography Open Database"}, "ground_state": {"method": "r²SCAN+rVV10", "program": "dft", "energy_above_hull_meV_per_atom": 200, "magnetic_order": "none"}, "notes_on_the_results": {"notes": ["Holes, whose edge lies at the zone-boundary point k = (0, 0.5, 0): 3.47 mₑ at 9° from a, 29.6 at 16° from the normal to the ac plane and 99 at 4° from the normal to the ab plane, with a harmonic mean of 9.04. Their density-of-states mass, with all bands and valleys, is 10.3 mₑ. At the edge's own wavevector, the next band lies 0.11 eV lower. Among the states within 0.1 eV of the edge, that vertical distance falls to about 0.01 eV.", "A check of the slopes at some points suggests that the interpolation makes the electrons about 8% too heavy.", "The remaining notes are on the crystal's structure and ground state.", "Its volume ends 7% smaller than in the measured structure from which it began. The calculation leaves out thermal and zero-point expansion."], "on_the_method": {"known_error": "We have no test on crystals of molecules or on bands as narrow as its electrons' and holes', whose masses depend strongly on the functional, and whose real carriers often hop as small polarons."}}, "run_times": {"this_property": ["r²SCAN+rVV10 single point with band energies, 7 runs (48 atoms, 18 k-points): from 13 s (bands at 2 k-points) to 98 s (bands at 320 k-points) on 16 vCPUs (Intel Xeon), summing to 6.2 min.", "BoltzTraP2, band interpolation and Boltzmann transport (48 atoms, 12 bands, 588 irreducible k-points): 29 s on 4 vCPUs (AMD EPYC).", "Together these used 1.7 vCPU-hours."]}}